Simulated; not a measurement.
{"series": "Permittivity and gap: anatase TiO₂ with 1 M for Ti and 1 interstitial M in 16 formula units, in the lowest arrangement found, stress-free", "what_changes": "M", "about": "These values are gathered from the members' own records, and the series may have further members that aren't given here. A pair of members is compared in the methods that have both. The methods disagree on it if two put it in opposite orders, each by more than any stated margin, and it's otherwise too close to tell if one is within that margin. Signs are counted likewise. A percentage is null where the mean size is within the margin. Agreement between methods doesn't show that they're right.", "quantities": [{"quantity": "1000 over the mean static permittivity", "methods_and_checks": ["DFT in VASP at 0 K, in small ordered cells, from structures that the learned potential PET-MAD proposed. Each functional has its own relaxations. A ferroelectric cell's permittivity is that of one frozen domain. So a dopant or strain that makes it more polar can lower it here, and yet raise it at room temperature, by bringing the Curie point nearer. No such permittivity has a check against measurements. Of the checks against measurements that bear on such cells, r²SCAN+rVV10 passed 1 and missed 3, as the members' records say. It missed the check of changes with doping and alloying. A doped cell is one arrangement in one shape of cell, either of which can decide the sign of a change."], "members": [{"member": "Be", "note": "By formal charges, its ions' shifts give a polarisation in µC/cm² of 12.3 in r²SCAN+rVV10, 12.3 in PBEsol and 12.3 in the LDA. Its own record lists a doubt.", "r²SCAN+rVV10": 25.8, "PBEsol": 24.0, "LDA": 27.6}, {"member": "Mg", "note": "By formal charges, its ions' shifts give a polarisation in µC/cm² of 2.9 in r²SCAN+rVV10, 2.8 in PBEsol and 2.8 in the LDA. Its own record lists a doubt.", "r²SCAN+rVV10": 16.7, "PBEsol": 11.2, "LDA": 19.0}, {"member": "Zn", "note": "By formal charges, its ions' shifts give a polarisation in µC/cm² of 3.2 in r²SCAN+rVV10, 3.6 in PBEsol and 3.6 in the LDA. Its own record lists a doubt.", "r²SCAN+rVV10": 12.6, "PBEsol": 12.6, "LDA": 16.8}], "agreement": {"margin": 0.4, "all methods": {"on_each_member's_sign": {"agree": 3, "disagree": 0}, "on_each_pair's_order": {"agree": 2, "disagree": 1}}, "PBEsol against r²SCAN+rVV10": {"on_each_member's_sign": {"agree": 3, "disagree": 0}, "on_each_pair's_order": {"agree": 2, "disagree": 1}, "mean_difference": -2.43, "mean_absolute_difference_as_percent_of_the_mean_size": 13.2, "mean_absolute_difference_in_changes_between_members_as_percent_of_their_mean_size": 41.7}, "LDA against r²SCAN+rVV10": {"on_each_member's_sign": {"agree": 3, "disagree": 0}, "on_each_pair's_order": {"agree": 3, "disagree": 0}, "mean_difference": 2.77, "mean_absolute_difference_as_percent_of_the_mean_size": 15.1, "mean_absolute_difference_in_changes_between_members_as_percent_of_their_mean_size": 18.2}}}, {"quantity": "the permittivity between fields of ±1 MV/cm along the most polarisable axis", "methods_and_checks": ["DFT in VASP at 0 K, in small ordered cells, from structures that the learned potential PET-MAD proposed. Each functional has its own relaxations. Of the checks against measurements that bear on such cells, r²SCAN+rVV10 passed none and missed 1, as the members' records say. A doped cell is one arrangement in one shape of cell, either of which can decide the sign of a change."], "members": [{"member": "Be", "note": "Its own record lists a doubt.", "r²SCAN+rVV10": 53.5, "PBEsol": 58.0, "LDA": 48.2}, {"member": "Mg", "note": "Its own record lists a doubt.", "r²SCAN+rVV10": 74.4, "PBEsol": 87.2, "LDA": 66.3}, {"member": "Zn", "note": "Its own record lists a doubt.", "r²SCAN+rVV10": 80.2, "PBEsol": 91.1, "LDA": 71.7}], "agreement": {"margin": 2.2, "all methods": {"on_each_member's_sign": {"agree": 3, "disagree": 0}, "on_each_pair's_order": {"agree": 3, "disagree": 0}}, "PBEsol against r²SCAN+rVV10": {"on_each_member's_sign": {"agree": 3, "disagree": 0}, "on_each_pair's_order": {"agree": 3, "disagree": 0}, "mean_difference": 9.4, "mean_absolute_difference_as_percent_of_the_mean_size": 13.6, "mean_absolute_difference_in_changes_between_members_as_percent_of_their_mean_size": 31.1}, "LDA against r²SCAN+rVV10": {"on_each_member's_sign": {"agree": 3, "disagree": 0}, "on_each_pair's_order": {"agree": 3, "disagree": 0}, "mean_difference": -7.3, "mean_absolute_difference_as_percent_of_the_mean_size": 10.5, "mean_absolute_difference_in_changes_between_members_as_percent_of_their_mean_size": 12.0}}}, {"quantity": "the gap, in eV", "methods_and_checks": ["DFT in VASP at 0 K, in small ordered cells, from structures that the learned potential PET-MAD proposed. Each functional has its own relaxations, but for the hybrids and any G₀W₀, which are on the r²SCAN+rVV10 structures. Of the checks against measurements that bear on such cells, HSE06 passed 1 and missed none, as the members' records say. A doped cell is one arrangement in one shape of cell, either of which can decide the sign of a change."], "members": [{"member": "Be", "note": "Its own record lists a doubt.", "r²SCAN+rVV10": 2.65, "PBEsol": 2.27, "LDA": 2.24, "HSE06": 3.81, "dielectric-dependent hybrid": 3.74}, {"member": "Mg", "note": "Its own record lists a doubt.", "r²SCAN+rVV10": 2.38, "PBEsol": 1.99, "LDA": 1.95, "HSE06": 3.53, "dielectric-dependent hybrid": 3.44}, {"member": "Zn", "note": "Its own record lists a doubt.", "r²SCAN+rVV10": 2.23, "PBEsol": 1.89, "LDA": 1.85, "HSE06": 3.5, "dielectric-dependent hybrid": 3.33}], "agreement": {"margin": 0.02, "all methods": {"on_each_member's_sign": {"agree": 3, "disagree": 0}, "on_each_pair's_order": {"agree": 3, "disagree": 0}}, "PBEsol against r²SCAN+rVV10": {"on_each_member's_sign": {"agree": 3, "disagree": 0}, "on_each_pair's_order": {"agree": 3, "disagree": 0}, "mean_difference": -0.37, "mean_absolute_difference_as_percent_of_the_mean_size": 15.3, "mean_absolute_difference_in_changes_between_members_as_percent_of_their_mean_size": 11.9}, "LDA against r²SCAN+rVV10": {"on_each_member's_sign": {"agree": 3, "disagree": 0}, "on_each_pair's_order": {"agree": 3, "disagree": 0}, "mean_difference": -0.407, "mean_absolute_difference_as_percent_of_the_mean_size": 16.8, "mean_absolute_difference_in_changes_between_members_as_percent_of_their_mean_size": 11.9}, "HSE06 against r²SCAN+rVV10": {"on_each_member's_sign": {"agree": 3, "disagree": 0}, "on_each_pair's_order": {"agree": 3, "disagree": 0}, "mean_difference": 1.19, "mean_absolute_difference_as_percent_of_the_mean_size": 49.3, "mean_absolute_difference_in_changes_between_members_as_percent_of_their_mean_size": 28.6}, "dielectric-dependent hybrid against r²SCAN+rVV10": {"on_each_member's_sign": {"agree": 3, "disagree": 0}, "on_each_pair's_order": {"agree": 3, "disagree": 0}, "mean_difference": 1.08, "mean_absolute_difference_as_percent_of_the_mean_size": 44.8, "mean_absolute_difference_in_changes_between_members_as_percent_of_their_mean_size": 9.5}}}]}